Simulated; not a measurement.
{"formula": "BaSrZn2Bi4", "space_group": "I4mm", "property": "relaxed structure and formation energy", "method": {"name": "r²SCAN+rVV10", "program": "dft"}, "notes": ["A learned potential took the relaxation's first steps, and DFT finished it. No distortion of lower symmetry was looked for, except any that an order of spins or orbitals brings, so the crystal may be unstable against one.", "The hull is built from a list of measured and predicted phases of these elements, in the same method. Most of those were relaxed by a learned potential and then loosely by DFT, which in a few left the potential's cell as it was.", "Without spin–orbit coupling, which lowers free atoms of Tl, Pb, Bi and Po, the cohesive energy is too high.", "A label such as Bi1 counts that element's sites, in the structure's order.", "The formation energy is relative to bcc Ba, fcc Sr (ferromagnetic in r²SCAN+rVV10, unlike the real metal; the moments lower that metal by about 8 meV per Sr atom), hcp Zn and rhombohedral Bi.", "Our list of phases has no other structure of this formula, so none was compared."], "caution": "Some of these results are doubtful; see the notes after them.", "values": {"formation_energy_eV_per_atom": -0.582, "energy_above_hull_meV_per_atom": 13, "cohesive_energy_eV_per_atom": 2.8, "band_gap_eV": 0.0, "states_at_fermi_level_per_eV_per_atom": null, "unenhanced_sommerfeld_coefficient_mJ_per_K2_per_mol_of_atoms": null, "density_g_per_cm3": 8.13, "volume_Å3_per_atom": 30.41, "magnetic_order": "none", "formation_energy_with_spin_orbit_eV_per_atom": -0.573, "band_gap_with_spin_orbit_eV": 0.0, "states_at_fermi_level_with_spin_orbit_per_eV_per_atom": null, "dimensions_of_bonding": 3, "is_polar": true, "nearest_neighbours_Å": {"Zn–Bi": 2.83, "Bi–Bi": 3.23, "Sr–Bi": 3.46, "Ba–Bi": 3.54}, "neighbours": {"Ba": "8 Bi (4 at 3.54 and 4 at 3.67 Å) and 4 Zn at 3.88 Å", "Sr": "8 Bi (4 at 3.46 and 4 at 3.53 Å) and 4 Zn at 3.74 Å", "Zn": "4 Bi (2 at 2.83 and 2 at 2.85 Å), 4 Zn at 3.23 Å, 2 Sr at 3.74 Å and 2 Ba at 3.88 Å", "Bi1": "4 Zn at 2.83 Å and 4 Ba at 3.54 Å", "Bi2": "4 Zn at 2.85 Å and 4 Sr at 3.46 Å", "Bi3": "4 Bi at 3.23 Å, 2 Sr at 3.53 Å and 2 Ba at 3.67 Å"}, "lowest_mixture_of_other_formulas": [{"formula": "BaBi2", "space_group": "P2_1/m", "share_of_atoms": 0.375, "formation_energy_eV_per_atom": -0.817, "structure_is_by_analogy": true}, {"formula": "SrBi2", "space_group": "P2_1/m", "share_of_atoms": 0.316, "formation_energy_eV_per_atom": -0.726, "structure_is_by_analogy": true}, {"formula": "Sr4Zn51", "space_group": "R-3", "share_of_atoms": 0.27, "formation_energy_eV_per_atom": -0.218, "structure_is_from": "the Materials Project"}, {"formula": "Bi", "share_of_atoms": 0.039}], "energy_above_that_mixture_meV_per_atom": 13}, "structure": {"cell": {"a": 4.571, "c": 23.283}, "sites": [["Ba", "2a", 0, 0, 0], ["Sr", "2a", 0, 0, 0.2386], ["Zn", "4b", 0, 0.5, 0.3655], ["Bi", "2a", 0, 0, 0.4375], ["Bi", "2a", 0, 0, 0.7922], ["Bi", "4b", 0, 0.5, 0.1231]], "relaxed_in": "r²SCAN+rVV10", "before_relaxation": {"source": "a calculated one from the Open Quantum Materials Database", "space_group": "I4mm", "cell": {"a": 4.69, "c": 23.034}, "sites": [["Ba", "2a", 0, 0, 0], ["Sr", "2a", 0, 0, 0.2443], ["Zn", "4b", 0, 0.5, 0.3677], ["Bi", "2a", 0, 0, 0.4422], ["Bi", "2a", 0, 0, 0.7914], ["Bi", "4b", 0, 0.5, 0.126]]}}, "notes_on_the_results": {"notes": ["The values with spin–orbit coupling rest on a further run, with no atom moved. All the others leave it out. Its states at the Fermi level have no value with spin–orbit coupling, since the further runs, on their own k-points, don't agree well enough with the ground state.", "No moments survive from a start with parallel spins.", "It has no gap, as the valence and conduction bands overlap, by at least 0.20 eV.", "With spin–orbit coupling it has no gap, as the valence and conduction bands overlap by at least 0.03 eV. Without it there is none, as they overlap by at least 0.20 eV. The two overlaps come from different k-points, so a change in them needn't all be the coupling's.", "Its bands, in r²SCAN+rVV10, touch or overlap only slightly, and that functional can close a real gap.", "No value is given for the states at the Fermi level or the Sommerfeld coefficient, since the k-mesh may be too coarse for them."], "on_the_method": {"known_error": "On compounds with a large volume per atom in our tests, it missed measured formation enthalpies by 0.06 eV per atom and volumes by 1.7% on average. Its competing phases and elements may have used any of our builds. Put on one zero, their energies agreed within 0.13 meV per atom in nine of ten, but about one magnetic run in fifty ended in another state."}}, "run_times": {"relaxation_and_ground_state": ["The learned potential PET-MAD, first guess at the structure, which DFT may not use (8 atoms): 13 s on 4 vCPUs (Intel Xeon).", "r²SCAN+rVV10 single point, 4 runs (8 atoms): from 12 s (128 k-points, light settings) to 26 s (512 k-points) on 4 vCPUs (AMD EPYC), summing to 70 s.", "r²SCAN+rVV10 relaxation (8 atoms, 144 k-points, 6 steps): 11 s on 16 vCPUs (AMD EPYC).", "r²SCAN+rVV10 single point with band energies, 4 runs (8 atoms, 243 k-points): from 11 s (bands at 50 k-points) to 21 s (bands at 313 k-points) on 16 vCPUs (AMD EPYC), summing to 59 s.", "r²SCAN+rVV10 single point with density of states (8 atoms, 147 k-points, 1,176-point k-mesh for the density of states): 20 s on 16 vCPUs (AMD EPYC).", "r²SCAN+rVV10+SOC single point with density of states (8 atoms, 147 k-points, 1,176-point k-mesh for the density of states): 38 s on 16 vCPUs (AMD EPYC).", "r²SCAN+rVV10+SOC single point with band energies (8 atoms, 147 k-points, bands at 11 k-points): 15 s on 16 vCPUs (AMD EPYC).", "Together these used 44 vCPU-minutes."]}}